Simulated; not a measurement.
{"material": "amorphous Nb₀.₇Mg₀.₃O₂.₀₅ on monolayer MoS₂", "family": "amorphous insulators on monolayer channels", "design": {"channel": "MoS2", "host": "Nb", "guest": "Mg", "share": 0.3, "nitrogen": 0}, "what": "one periodic stack of amorphous Nb₀.₇Mg₀.₃O₂.₀₅ and monolayer MoS₂, with two interfaces", "formula": "Mg11Mo12Nb26H8O80S24", "method": "A stack is periodic, with one perfect trigonal prismatic sheet of 12 formula units between the two faces of a film of the insulator. The film was melted and quenched alone by the learned potential PET-MAD, with every mass set to 25 u, and four hydrogens on each face, which extra anions balance (two H₂O in an oxide). Restraints kept it within 21 Å, the anions apart, and each hydrogen on an anion near its face. That potential, with D3's dispersion, laid the sheet on the film and set the stack's height. Then r²SCAN+rVV10 relaxed its atoms for up to about eight steps at Γ, and r²SCAN at one other k-point lined up the sheet and the film's middle by the potentials at their atoms. The insulator's edges are medians over 6 cells of the glass alone, which PET-MAD quenched and r²SCAN relaxed. They are from PBE0 with 1/ε∞ of exact exchange, in one snapshot of PET-MAD's zero-point and 300 K vibrations. The sheet is cut from the 2H crystal, as r²SCAN+rVV10 relaxes that. Its edges are the free sheet's in HSE06, each moved as spin–orbit coupling moves r²SCAN's. The code is our DFT code, but for the crystal, the spin–orbit shifts and the glass's ε∞, which are VASP's.", "check_against_measurements": {"summary": "This method failed its check, against 20 barriers for holes by photoemission on MoS₂ and WS₂ of one or more layers. A change of insulator was 1.31 eV off (root mean square), where 0.5 was allowed and predicting no change gives 1.28. The values were 1.0 eV off, and the worst, one each of TiO₂ and ZnO, 2.5 eV. Three changes of channel on silica were 0.95 eV off, against 0.57. Six conduction edges by internal photoemission were from 0.4 eV too low to 1.4 eV too high. These figures are from before hydrogen was tethered to the anions in the melt. The channel's gap, which the barrier for electrons subtracts, is unchecked, as are the density, the permittivity and the bonds.", "properties": {}}, "caveats": ["The barriers rest on the dipoles of the film's faces, which the potential and the assumed amount of hydrogen set, and the standard errors leave that out. The potential feels no long-range field, and nothing keeps a film unpolarised. So a stack's barriers are for the film's middle, between faces whose own can differ by 2 eV. An insulator that is grown on a sheet may meet it quite differently, and its screening of the sheet's gap isn't included.", "A stack has a gap if r²SCAN gives it over 0.3 eV at its one k-point. The others are averaged in, and the mean is unsound if they are the majority.", "By our own rule, a cell is partly crystallised if its cations' strongest Bragg peak is over half a perfect crystal's. Glassy ones have 0.15 to 0.4 of it, and some lie between.", "The hybrid's gaps of these glasses can miss those of real films by about 2 eV either way. Silica's is 9.9 eV against a measured 8.9 (Afanas'ev and Stesmans, 2000).", "The quick quench leaves defects in some films, such as molecules of water, or silicon with under four anions."], "this_stack": {"electron_barrier_ev": 0.913, "hole_barrier_ev": 2.545, "r2scan_gap_at_one_k_point_ev": 2.098}, "mean_of_all_stacks": {"electron_barrier_ev": 1.201, "hole_barrier_ev": 2.256, "percent_with_a_gap": 100.0}, "partly_crystallised": false, "strongest_bragg_peak_of_the_cations": 0.303, "closest_pair_across_without_hydrogen": {"atoms": "S–O", "angstrom": 2.91}, "hydrogens_on_no_anion": 0, "oxygens_with_two_or_more_hydrogens": 3, "quench_ps": 14.7, "structure_from_learned_potential": {"lattice_angstrom": [[11.0, 0.0, 0.0], [-5.5, 9.526, 0.0], [0.0, 0.0, 23.311]], "sites_fractional": [["Mo", 0.1825, 0.6666, 0.0674], ["S", 0.8501, 0.3341, 0.0013], ["S", 0.8505, 0.3336, 0.1346], ["Mo", 0.3492, 0.9994, 0.0682], ["S", 0.0158, 0.6673, 0.0012], ["S", 0.0178, 0.6676, 0.1348], ["Mo", 0.1823, 0.1662, 0.0677], ["S", 0.8497, 0.8337, 0.0014], ["S", 0.8496, 0.8345, 0.135], ["Mo", 0.3494, 0.5011, 0.0672], ["S", 0.0156, 0.1664, 0.0013], ["S", 0.0165, 0.1675, 0.1346], ["Mo", 0.5157, 0.8341, 0.0679], ["S", 0.1827, 0.5, 0.0009], ["S", 0.1832, 0.5011, 0.1342], ["Mo", 0.5172, 0.3337, 0.0675], ["S", 0.1819, 0.9987, 0.0019], ["S", 0.1825, 0.0001, 0.135], ["Mo", 0.6838, 0.6678, 0.068], ["S", 0.35, 0.3335, 0.0007], ["S", 0.3498, 0.3352, 0.1329], ["Mo", 0.8495, 0.0003, 0.068], ["S", 0.5168, 0.6686, 0.0014], ["S", 0.5156, 0.6671, 0.1346], ["Mo", 0.6836, 0.1676, 0.0679], ["S", 0.3492, 0.8337, 0.0008], ["S", 0.3481, 0.832, 0.1344], ["Mo", 0.8518, 0.5004, 0.0683], ["S", 0.5165, 0.1666, 0.0011], ["S", 0.5166, 0.1677, 0.1345], ["Mo", 0.0156, 0.833, 0.0683], ["S", 0.6857, 0.5005, 0.0022], ["S", 0.6845, 0.5009, 0.1341], ["Mo", 0.0164, 0.3337, 0.0678], ["S", 0.6833, 0.0009, 0.0013], ["S", 0.6831, 0.0012, 0.1347], ["O", 0.732, 0.5507, 0.4696], ["Mg", 0.2865, 0.1027, 0.3926], ["O", 0.7512, 0.0021, 0.7337], ["O", 0.0998, 0.7559, 0.5016], ["Mg", 0.0341, 0.2997, 0.5795], ["Nb", 0.7778, 0.0876, 0.3793], ["Nb", 0.2178, 0.1485, 0.5767], ["Mg", 0.0796, 0.7624, 0.6041], ["O", 0.2585, 0.3783, 0.4552], ["O", 0.7831, 0.4337, 0.3691], ["O", 0.6316, 0.1273, 0.4259], ["O", 0.15, 0.389, 0.2769], ["O", 0.2159, 0.7121, 0.2929], ["Nb", 0.4191, 0.7882, 0.6292], ["O", 0.4413, 0.6759, 0.5683], ["Nb", 0.8765, 0.9553, 0.5818], ["O", 0.3981, 0.2006, 0.5756], ["O", 0.6238, 0.7874, 0.799], ["Nb", 0.972, 0.8971, 0.3392], ["Nb", 0.7702, 0.5916, 0.3897], ["O", 0.8385, 0.2269, 0.5645], ["O", 0.389, 0.8502, 0.8351], ["O", 0.9305, 0.8485, 0.7208], ["O", 0.8612, 0.1581, 0.4569], ["Nb", 0.4333, 0.878, 0.4412], ["Nb", 0.4296, 0.4658, 0.4027], ["O", 0.0679, 0.7404, 0.8065], ["O", 0.7417, 0.5808, 0.698], ["O", 0.9318, 0.0988, 0.6384], ["O", 0.6089, 0.5805, 0.8979], ["O", 0.0632, 0.0204, 0.4135], ["O", 0.9019, 0.4658, 0.489], ["O", 0.6514, 0.2652, 0.5226], ["Nb", 0.3489, 0.2156, 0.7192], ["Nb", 0.0988, 0.5268, 0.7028], ["O", 0.7115, 0.3681, 0.6301], ["O", 0.277, 0.2861, 0.7759], ["Nb", 0.0502, 0.8925, 0.4804], ["O", 0.8455, 0.7157, 0.3161], ["O", 0.6053, 0.5135, 0.573], ["Nb", 0.1392, 0.1064, 0.8219], ["Mg", 0.4464, 0.1414, 0.5059], ["O", 0.7274, 0.1782, 0.3289], ["O", 0.2684, 0.358, 0.5766], ["O", 0.146, 0.2646, 0.8677], ["O", 0.4922, 0.9849, 0.5107], ["Mg", 0.5798, 0.7791, 0.3555], ["O", 0.0927, 0.5364, 0.3986], ["O", 0.1351, 0.4769, 0.5283], ["O", 0.4691, 0.8764, 0.3512], ["O", 0.5852, 0.4113, 0.7968], ["O", 0.5069, 0.1757, 0.7207], ["O", 0.4898, 0.5669, 0.4777], ["O", 0.2263, 0.6059, 0.7691], ["O", 0.0621, 0.9353, 0.5806], ["O", 0.3096, 0.9343, 0.4127], ["O", 0.7932, 0.701, 0.8024], ["O", 0.5141, 0.6633, 0.6767], ["O", 0.2409, 0.0422, 0.7658], ["O", 0.097, 0.5075, 0.8673], ["O", 0.3714, 0.9704, 0.2401], ["O", 0.9907, 0.2054, 0.366], ["Nb", 0.9336, 0.6806, 0.7518], ["O", 0.8619, 0.4811, 0.7516], ["O", 0.4349, 0.8433, 0.7185], ["O", 0.0103, 0.0426, 0.2834], ["O", 0.5076, 0.436, 0.2509], ["O", 0.8695, 0.8476, 0.5043], ["O", 0.1553, 0.933, 0.3253], ["O", 0.8967, 0.6014, 0.5804], ["O", 0.6207, 0.8898, 0.4338], ["O", 0.4051, 0.5621, 0.818], ["Nb", 0.6817, 0.3658, 0.7042], ["O", 0.3869, 0.5744, 0.3575], ["O", 0.0467, 0.1422, 0.5345], ["Nb", 0.6199, 0.5971, 0.6455], ["Nb", 0.1294, 0.2326, 0.3089], ["Nb", 0.3263, 0.5096, 0.5258], ["O", 0.5645, 0.4304, 0.3597], ["Nb", 0.3202, 0.8973, 0.3083], ["Mg", 0.2476, 0.9089, 0.8247], ["Nb", 0.714, 0.122, 0.5126], ["O", 0.4991, 0.3897, 0.6855], ["O", 0.5699, 0.963, 0.6275], ["Nb", 0.7481, 0.4661, 0.5427], ["Mg", 0.1978, 0.5502, 0.3286], ["O", 0.28, 0.8175, 0.6059], ["Nb", 0.9163, 0.195, 0.7096], ["O", 0.4678, 0.2437, 0.4342], ["O", 0.7875, 0.9324, 0.3473], ["O", 0.6398, 0.6628, 0.3956], ["O", 0.2782, 0.2763, 0.3612], ["O", 0.2286, 0.0593, 0.4973], ["Nb", 0.5978, 0.2534, 0.3761], ["Nb", 0.8358, 0.9045, 0.7721], ["O", 0.9429, 0.9677, 0.8407], ["Mg", 0.064, 0.1991, 0.4489], ["Nb", 0.0851, 0.5789, 0.4719], ["Mg", 0.1966, 0.4262, 0.8146], ["Mg", 0.668, 0.7599, 0.4771], ["Mg", 0.5906, 0.0422, 0.7044], ["O", 0.218, 0.1502, 0.6601], ["O", 0.247, 0.5881, 0.6575], ["Nb", 0.4219, 0.7448, 0.7857], ["O", 0.7599, 0.2288, 0.7149], ["O", 0.0025, 0.1029, 0.7534], ["O", 0.2133, 0.0385, 0.8727], ["O", 0.7293, 0.9538, 0.5417], ["O", 0.0396, 0.3525, 0.7568], ["Nb", 0.593, 0.5889, 0.8255], ["O", 0.7685, 0.7864, 0.6203], ["O", 0.0533, 0.6754, 0.6865], ["O", 0.27, 0.207, 0.2484], ["O", 0.0015, 0.3611, 0.6545], ["O", 0.9534, 0.7626, 0.412], ["O", 0.4517, 0.1418, 0.3303], ["O", 0.3188, 0.695, 0.4681], ["H", 0.5443, 0.4408, 0.2899], ["H", 0.3684, 0.2902, 0.2476], ["H", 0.2771, 0.1224, 0.2488], ["H", 0.5827, 0.4556, 0.2245], ["H", 0.0785, 0.5752, 0.8482], ["H", 0.0297, 0.4661, 0.8979], ["H", 0.1008, 0.2409, 0.9048], ["H", 0.5981, 0.3613, 0.8281]]}, "structure_after_r2scan": {"lattice_angstrom": [[11.0, 0.0, 0.0], [-5.5, 9.526, 0.0], [0.0, 0.0, 23.311]], "sites_fractional": [["Mo", 0.2012, 0.67, 0.0673], ["S", 0.8676, 0.3363, 0.0007], ["S", 0.8681, 0.3357, 0.1349], ["Mo", 0.3674, 0.0024, 0.0677], ["S", 0.034, 0.6695, 0.0004], ["S", 0.0354, 0.6702, 0.1349], ["Mo", 0.2012, 0.1693, 0.0667], ["S", 0.8676, 0.836, 0.0001], ["S", 0.8669, 0.836, 0.1344], ["Mo", 0.3683, 0.5036, 0.0662], ["S", 0.0338, 0.1694, 0.0003], ["S", 0.0349, 0.1692, 0.1342], ["Mo", 0.534, 0.8364, 0.0673], ["S", 0.2, 0.5027, 0.0004], ["S", 0.2023, 0.5034, 0.1341], ["Mo", 0.5347, 0.3359, 0.0664], ["S", 0.2006, 0.0015, 0.0009], ["S", 0.2007, 0.0032, 0.1343], ["Mo", 0.7009, 0.6698, 0.067], ["S", 0.3682, 0.336, 0.9991], ["S", 0.368, 0.3371, 0.1321], ["Mo", 0.8672, 0.0024, 0.0672], ["S", 0.5349, 0.6716, 0.0001], ["S", 0.5337, 0.6692, 0.1341], ["Mo", 0.701, 0.1695, 0.0676], ["S", 0.3674, 0.8364, 0.0001], ["S", 0.3675, 0.8355, 0.1343], ["Mo", 0.8687, 0.5028, 0.068], ["S", 0.5342, 0.1683, 0.0001], ["S", 0.534, 0.1699, 0.1344], ["Mo", 0.0338, 0.836, 0.0676], ["S", 0.7034, 0.5031, 0.0007], ["S", 0.7006, 0.5026, 0.134], ["Mo", 0.0343, 0.3361, 0.0676], ["S", 0.7008, 0.0031, 0.0004], ["S", 0.7009, 0.0027, 0.1345], ["O", 0.7177, 0.5452, 0.4705], ["Mg", 0.2778, 0.1026, 0.3922], ["O", 0.7507, 0.0036, 0.7356], ["O", 0.0904, 0.7538, 0.5007], ["Mg", 0.0262, 0.2963, 0.5796], ["Nb", 0.7723, 0.0904, 0.3805], ["Nb", 0.2099, 0.1498, 0.5748], ["Mg", 0.072, 0.7628, 0.605], ["O", 0.2519, 0.3742, 0.4579], ["O", 0.7733, 0.434, 0.3692], ["O", 0.6291, 0.1322, 0.4271], ["O", 0.139, 0.3868, 0.2768], ["O", 0.2028, 0.7115, 0.2942], ["Nb", 0.4097, 0.7917, 0.6275], ["O", 0.4314, 0.6782, 0.5672], ["Nb", 0.8653, 0.9471, 0.5835], ["O", 0.3943, 0.2224, 0.5708], ["O", 0.6256, 0.7812, 0.7957], ["Nb", 0.961, 0.8971, 0.3405], ["Nb", 0.7594, 0.5904, 0.3909], ["O", 0.8283, 0.2209, 0.5665], ["O", 0.3917, 0.8434, 0.8322], ["O", 0.9291, 0.847, 0.7219], ["O", 0.8547, 0.1572, 0.4586], ["Nb", 0.423, 0.8773, 0.4406], ["Nb", 0.4207, 0.4658, 0.4038], ["O", 0.0698, 0.7364, 0.8065], ["O", 0.7336, 0.5782, 0.7036], ["O", 0.9304, 0.0984, 0.6381], ["O", 0.5979, 0.565, 0.8952], ["O", 0.0555, 0.0197, 0.4157], ["O", 0.8907, 0.465, 0.4891], ["O", 0.6442, 0.2642, 0.5244], ["Nb", 0.3437, 0.2065, 0.7175], ["Nb", 0.0906, 0.5258, 0.7021], ["O", 0.7068, 0.3723, 0.6309], ["O", 0.2751, 0.2808, 0.774], ["Nb", 0.0395, 0.8901, 0.4822], ["O", 0.8368, 0.7164, 0.3172], ["O", 0.5992, 0.5195, 0.5749], ["Nb", 0.1398, 0.1038, 0.8221], ["Mg", 0.4397, 0.1425, 0.5064], ["O", 0.7177, 0.1759, 0.3292], ["O", 0.2517, 0.3574, 0.5798], ["O", 0.1499, 0.2642, 0.8665], ["O", 0.4849, 0.9856, 0.5105], ["Mg", 0.5714, 0.7797, 0.3558], ["O", 0.0811, 0.5284, 0.399], ["O", 0.1241, 0.4738, 0.5275], ["O", 0.4565, 0.8731, 0.3521], ["O", 0.5939, 0.4042, 0.7953], ["O", 0.504, 0.1719, 0.7197], ["O", 0.4791, 0.5679, 0.4785], ["O", 0.228, 0.6012, 0.765], ["O", 0.0496, 0.9301, 0.5795], ["O", 0.3004, 0.9354, 0.4137], ["O", 0.7987, 0.7013, 0.8063], ["O", 0.501, 0.6567, 0.6776], ["O", 0.2378, 0.0362, 0.765], ["O", 0.1201, 0.5158, 0.8671], ["O", 0.3565, 0.9688, 0.2403], ["O", 0.9825, 0.2048, 0.3667], ["Nb", 0.9324, 0.6801, 0.7529], ["O", 0.8702, 0.481, 0.7476], ["O", 0.4292, 0.8425, 0.7162], ["O", 0.0009, 0.0423, 0.284], ["O", 0.5027, 0.4444, 0.2509], ["O", 0.857, 0.8425, 0.5058], ["O", 0.147, 0.9363, 0.327], ["O", 0.8893, 0.6017, 0.5802], ["O", 0.6119, 0.8914, 0.434], ["O", 0.4089, 0.5575, 0.8122], ["Nb", 0.6811, 0.3642, 0.7056], ["O", 0.375, 0.5715, 0.3586], ["O", 0.0411, 0.1407, 0.5335], ["Nb", 0.6083, 0.5892, 0.6495], ["Nb", 0.122, 0.2319, 0.3084], ["Nb", 0.316, 0.5079, 0.5273], ["O", 0.555, 0.4296, 0.3607], ["Nb", 0.308, 0.8972, 0.3086], ["Mg", 0.2504, 0.9047, 0.8239], ["Nb", 0.7055, 0.1192, 0.5136], ["O", 0.4923, 0.3861, 0.6859], ["O", 0.5653, 0.9645, 0.627], ["Nb", 0.7387, 0.4655, 0.5434], ["Mg", 0.186, 0.5483, 0.3283], ["O", 0.2755, 0.8281, 0.6041], ["Nb", 0.9149, 0.1925, 0.71], ["O", 0.4586, 0.2404, 0.4343], ["O", 0.781, 0.9322, 0.3493], ["O", 0.6295, 0.6623, 0.3968], ["O", 0.2679, 0.2767, 0.3624], ["O", 0.221, 0.0548, 0.4998], ["Nb", 0.5891, 0.2522, 0.3759], ["Nb", 0.8347, 0.9026, 0.7735], ["O", 0.9434, 0.9685, 0.8413], ["Mg", 0.0568, 0.1982, 0.449], ["Nb", 0.0744, 0.5756, 0.4715], ["Mg", 0.2, 0.4235, 0.8116], ["Mg", 0.6552, 0.7625, 0.4799], ["Mg", 0.5889, 0.041, 0.7046], ["O", 0.2137, 0.1378, 0.6582], ["O", 0.2339, 0.5927, 0.6532], ["Nb", 0.4233, 0.7398, 0.7815], ["O", 0.7566, 0.2278, 0.7151], ["O", 0.0017, 0.0997, 0.7525], ["O", 0.2135, 0.0339, 0.8716], ["O", 0.7197, 0.9483, 0.542], ["O", 0.0377, 0.3505, 0.7562], ["Nb", 0.5946, 0.581, 0.8229], ["O", 0.7592, 0.7848, 0.6244], ["O", 0.0518, 0.6816, 0.6866], ["O", 0.2648, 0.2109, 0.2488], ["O", 0.9955, 0.3594, 0.6549], ["O", 0.9418, 0.761, 0.4133], ["O", 0.4428, 0.1403, 0.3303], ["O", 0.3074, 0.6946, 0.4674], ["H", 0.5387, 0.4468, 0.2897], ["H", 0.3624, 0.2953, 0.247], ["H", 0.2736, 0.1271, 0.2481], ["H", 0.5788, 0.4655, 0.2246], ["H", 0.0926, 0.5807, 0.8516], ["H", 0.1078, 0.5112, 0.9083], ["H", 0.1059, 0.2432, 0.9041], ["H", 0.5986, 0.3496, 0.8267]]}, "definitions": "The barrier for holes is the channel's valence edge less the insulator's, and that for electrons is the insulator's conduction edge less the channel's. By our own rule, the glass's valence edge passes over one filled level for every 20 anions, which in oxides usually puts it 0.2 to 0.7 eV under the highest, and with nitrogen can put it further. Its conduction edge passes over up to as many empty levels that are spread over fewer than ten atoms.", "run_times": ["r²SCAN and HSE06 on the channel in our DFT code, 2 runs (3 to 12 atoms): 8 to 30 s each on 16 vCPUs (AMD EPYC, Intel Xeon).", "melt, quench and vibrations of the glass with PET-MAD, 6 runs (104 atoms): 2,151 to 2,569 s each on 4 vCPUs (AMD EPYC).", "r²SCAN relaxation of the glass in our DFT code, 6 runs (104 atoms): 253 to 961 s each on 16 vCPUs (AMD EPYC, Intel Xeon).", "levels of the glass in our DFT code, once with HSE06 and twice with dielectric-dependent PBE0, 6 runs (104 atoms): 271 to 392 s each on 16 vCPUs (AMD EPYC).", "melt and quench of the film with PET-MAD, 16 runs (125 atoms): 2,096 to 6,480 s each on 4 vCPUs (AMD EPYC).", "relaxation of the sheet on the film with PET-MAD and D3, 16 runs (161 atoms): 483 to 1,402 s each on 4 vCPUs (AMD EPYC).", "r²SCAN+rVV10 relaxation of the stack in our DFT code, 16 runs (161 atoms): 61 to 208 s each on 16 vCPUs (AMD EPYC, Intel Xeon)."]}